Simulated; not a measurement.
{"formula": "Ti5VAu2", "space_group": "P-4m2", "property": "plasma frequency and Fermi velocity", "method": {"name": "r²SCAN", "program": "The DFT code and BoltzTraP2 26.3.1", "known_error": "In our tests on 28 metals, its plasma frequencies missed the measured ones by 13% in the median and were mostly too high, most of all in the magnets Fe and FeSn, at 1.7 and 2.6 times the measured."}, "notes": ["BoltzTraP2 interpolated the bands from 869 irreducible k-points. The sums over the Fermi surface are at 300 K, without spin–orbit coupling, averaged over magnetic domains. The plasma frequency is Drude's, unscreened. All electrons are taken to have one mean free path λ, which isn't calculated. Correlations that make electrons heavier are left out.", "These are the figures of the magnetic order that is given, and can change much with that order.", "The remaining notes are on the crystal's structure and ground state.", "r²SCAN can give a metal moments that are too large, or that the real one lacks, and can choose the wrong order."], "structure": {"cell": {"a": 5.044, "c": 5.088}, "sites": [["Ti", "1a", 0, 0, 0], ["Ti", "4k", 0.2473, 0.5, 0.258], ["V", "1d", 0, 0, 0.5], ["Au", "2g", 0, 0.5, 0.7579]], "relaxed_in": "r²SCAN", "starting_structure": "a calculated one from the Open Quantum Materials Database"}, "values": {"plasma_frequency_eV": 1.92, "rms_fermi_velocity_1e5_m_per_s": 1.88, "resistivity_times_mean_free_path_1e-16_ohm_m2": 26.6, "lowest_plasma_frequency_eV": 1.63, "highest_plasma_frequency_eV": 2.05, "resistivity_times_mean_free_path_along_best_axis_1e-16_ohm_m2": 23.6, "resistivity_times_mean_free_path_along_worst_axis_1e-16_ohm_m2": 35.9}, "ground_state": {"method": "r²SCAN", "program": "dft", "energy_above_hull_meV_per_atom": 0, "magnetic_order": "antiferromagnetic"}, "notes_on_the_results": {"notes": ["The plasma frequency is 2.05 eV in the ab plane and 1.63 along c, with a root mean square of 1.92. On their own k-mesh, these sums have 0.65 states per eV and atom at the Fermi level.", "The resistivity times λ is 23.6 × 10⁻¹⁶ Ω m² in the ab plane and 35.9 along c, with a harmonic mean of 26.6."]}, "run_times": {"this_property": ["r²SCAN single point with band energies, 8 runs (16 atoms, 350 k-points, spin-polarised): from 86 s (bands at 63 k-points) to 2.8 min (bands at 320 k-points) on 16 vCPUs (AMD EPYC), summing to 19 min.", "BoltzTraP2, band interpolation and Boltzmann transport, 4 runs (16 atoms, 22 bands): from 7 s (63 irreducible k-points) to 13 s (869 irreducible k-points) on 4 vCPUs (AMD EPYC), summing to 36 s.", "Together these used 5.1 vCPU-hours."]}}